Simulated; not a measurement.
{"formula": "PON3F2", "space_group": "P-1", "property": "electric field gradients and quadrupole couplings", "method": {"name": "r²SCAN+rVV10", "program": "dft", "known_error": "In our tests on 74 crystals, 83 quadrupole couplings of various elements lay typically 10% from the measured ones, and within 25% four times in five, though small ones can be far off."}, "notes": ["The gradients are for atoms at rest. Vzz is the tensor's principal value of largest size. A coupling is the size of eQVzz/h, for the isotope's tabulated quadrupole moment Q (Stone, IAEA, INDC(NDS)-0833, 2021). A site's number counts its element's sites in the structure's order.", "The remaining notes are on the crystal's structure and ground state.", "In a crystal of molecules, the gap in r²SCAN+rVV10 was typically 35 to 45% narrower than by G₀W₀ in our tests."], "caution": "Some of these results are doubtful; see the notes after them.", "structure": {"cell": {"a": 5.431, "b": 5.567, "c": 12.426, "alpha": 97.84, "beta": 91.48, "gamma": 90.07}, "sites": [["P", "2i", 0.1707, 0.2269, 0.4229], ["P", "2i", 0.2429, 0.8845, 0.9008], ["O", "2i", 0.0936, 0.7685, 0.5605], ["O", "2i", 0.2495, 0.1168, 0.9704], ["N", "2i", 0.2395, 0.3084, 0.7099], ["N", "2i", 0.2469, 0.6332, 0.9567], ["N", "2i", 0.2546, 0.6469, 0.0567], ["N", "2i", 0.2616, 0.6363, 0.1461], ["N", "2i", 0.2852, 0.2841, 0.6215], ["N", "2i", 0.3622, 0.2587, 0.5286], ["F", "2i", 0.0202, 0.846, 0.8214], ["F", "2i", 0.2651, -0.0037, 0.3545], ["F", "2i", 0.2654, 0.4165, 0.355], ["F", "2i", 0.4497, 0.8441, 0.8184]], "relaxed_in": "r²SCAN+rVV10", "starting_structure": "a measured one from the Crystallography Open Database"}, "values": {"sites": {"P1": {"Vzz_1e21_V_per_m2": -6.55, "asymmetry": 0.61}, "P2": {"Vzz_1e21_V_per_m2": -6.55, "asymmetry": 0.67}, "O1": {"Vzz_1e21_V_per_m2": 6.92, "asymmetry": 0.11, "isotope": "17O", "quadrupole_coupling_size_MHz": 4.28, "highest_NQR_line_MHz": 1.28}, "O2": {"Vzz_1e21_V_per_m2": 7.1, "asymmetry": 0.14, "isotope": "17O", "quadrupole_coupling_size_MHz": 4.39, "highest_NQR_line_MHz": 1.31}, "N1": {"Vzz_1e21_V_per_m2": 3.55, "asymmetry": 0.45, "Vzz_axis": "at 86° to its shortest bond (to N)", "isotope": "14N", "quadrupole_coupling_size_MHz": 1.76, "highest_NQR_line_MHz": 1.51}, "N2": {"Vzz_1e21_V_per_m2": 10.5, "asymmetry": 0.36, "Vzz_axis": "at 13° to its shortest bond (to N)", "isotope": "14N", "quadrupole_coupling_size_MHz": 5.18, "highest_NQR_line_MHz": 4.36}, "N3": {"Vzz_1e21_V_per_m2": -1.01, "asymmetry": 0.92, "Vzz_axis": "at 41° to its shortest bond (to N)", "isotope": "14N", "quadrupole_coupling_size_MHz": 0.498, "highest_NQR_line_MHz": 0.488}, "N4": {"Vzz_1e21_V_per_m2": 3.71, "asymmetry": 0.59, "Vzz_axis": "at 87° to its shortest bond (to N)", "isotope": "14N", "quadrupole_coupling_size_MHz": 1.83, "highest_NQR_line_MHz": 1.64}, "N5": {"Vzz_1e21_V_per_m2": -1.09, "asymmetry": 0.76, "Vzz_axis": "at 42° to its shortest bond (to N)", "isotope": "14N", "quadrupole_coupling_size_MHz": 0.539, "highest_NQR_line_MHz": 0.506}, "N6": {"Vzz_1e21_V_per_m2": 10.3, "asymmetry": 0.35, "Vzz_axis": "at 13° to its shortest bond (to N)", "isotope": "14N", "quadrupole_coupling_size_MHz": 5.11, "highest_NQR_line_MHz": 4.28}, "F1": {"Vzz_1e21_V_per_m2": 17.4, "asymmetry": 0.03}, "F2": {"Vzz_1e21_V_per_m2": 17.3, "asymmetry": 0.03}, "F3": {"Vzz_1e21_V_per_m2": 17.3, "asymmetry": 0.03}, "F4": {"Vzz_1e21_V_per_m2": 17.3, "asymmetry": 0.03}}}, "ground_state": {"method": "r²SCAN+rVV10", "program": "dft", "energy_above_hull_meV_per_atom": 321, "magnetic_order": "none"}, "notes_on_the_results": {"notes": ["By Löwdin's projections, N2's p orbital along the axis of Vzz holds 1.06 electrons, and the two across it 1.50 each on average; N4's p orbital along the axis of Vzz holds 1.02 electrons, and the two across it 1.20 each on average; N6's p orbital along the axis of Vzz holds 1.07 electrons, and the two across it 1.49 each on average. These counts move charge from anions to cations, so they compare only between sites with like neighbours, and to about 0.03 electron. In our tests such counts followed large changes of a gradient, but not always those of about 10%.", "Where the asymmetry is near 1, Vzz's sign and axis say little.", "The remaining notes are on the crystal's structure and ground state.", "Its volume ends 8% smaller than in the measured structure from which it began. The calculation leaves out thermal and zero-point expansion."]}, "run_times": {"this_property": ["r²SCAN+rVV10 single point with electric field gradients (28 atoms, 120 k-points): 25 s on 16 vCPUs (Intel Xeon).", "r²SCAN+rVV10 single point (28 atoms, 120 k-points): 29 s on 16 vCPUs (Intel Xeon).", "Together these used 14 vCPU-minutes."]}}